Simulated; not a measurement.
{"formula": "LaY6Sc2", "space_group": "P-62m", "property": "Bader charges", "method": {"name": "r²SCAN, with Bader's analysis of the density", "program": "our DFT code", "known_error": "In our tests on over 100 crystals, our DFT code's and VASP's mean charges of an element differed by 0.01 e in the median, and by about 0.3 e at most, in perchlorates, where our DFT code's match a calculation with all the electrons."}, "notes": ["Sites are numbered by element in the order of the structure's list, and are given only where an element's atoms differ by 0.05 e or more.", "A Bader charge is not an oxidation state: in a salt it's usually smaller, and in an alloy it also counts how the atoms share the space.", "Our own script averages the atoms' charges, and gives any maximum of the density on a bond between two like atoms of a non-metal or metalloid to those atoms.", "Electrons between the atoms, as in an electride, count as an atom's unless the density has a maximum there."], "caution": "The crystal's structure or ground state is in some doubt; see the notes after the results.", "values": {"mean_charges_e": {"La": -0.96, "Y": 0.37, "Sc": -0.62}, "charges_of_unlike_sites_e": {"Y1": 0.66, "Y2": 0.07}, "mean_basin_volumes_Å3": {"La": 44.2, "Y": 29.3, "Sc": 34.2}}, "structure": {"cell": {"a": 9.711, "c": 3.529}, "sites": [["La", "1a", 0, 0, 0], ["Y", "3f", 0.3655, 0, 0], ["Y", "3g", 0.6829, 0, 0.5], ["Sc", "2d", "1/3", "2/3", 0.5]], "relaxed_in": "r²SCAN", "starting_structure": "a calculated one from the Alexandria database"}, "ground_state": {"method": "r²SCAN", "program": "our DFT code", "energy_above_hull_meV_per_atom": 82, "magnetic_order": "ferromagnetic"}, "notes_on_the_results": {"notes": ["The remaining notes are on the crystal's structure and ground state.", "DFT often gives a metal weak moments that the real one lacks, so this one's may not be real."]}, "run_times": {"this_property": ["Our DFT code, r²SCAN single point with Bader charges (9 atoms, 350 k-points, spin-polarised): 2.1 min on 4 vCPUs (AMD EPYC)."]}}